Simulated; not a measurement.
{"material": "amorphous Si₀.₇Hf₀.₃O₁.₇₁N₀.₁₉ on GaN", "family": "amorphous insulators on GaN and silicon carbide", "design": {"channel": "GaN", "host": "Si", "guest": "Hf", "share": 0.3, "nitrogen": 0.1}, "what": "one cell of amorphous Si₀.₇Hf₀.₃O₁.₇₁N₀.₁₉", "formula": "Hf12N8O68Si28", "method": "Quenched from the melt with the learned potential PET-MAD, which also gave the vibrations, and relaxed with its cell in r²SCAN (our DFT code). The gap with vibrations is from one snapshot, so its difference from the gap at rest is noisy. A gap is at Γ. It passes over one filled level for every 20 anions, and up to as many empty ones that are spread over fewer than ten atoms. The optical permittivity is from r²SCAN in VASP.", "check_against_measurements": {"summary": "Barriers for holes were compared with 18 photoemission values from three groups, mostly of simple oxides on GaN. A change of insulator within one group's values was 0.63 eV off, against 1.03 eV for predicting no change, but among the metal oxides alone it was hardly better than predicting no change. Barriers for electrons failed the same check (1.6 eV off, no better than no change), and oxynitrides, the interface's own dipole and the other properties are unchecked.", "properties": {"barrier for holes": {"bar": "missed, with an error in a change of 0.63 eV, where 0.5 was allowed and predicting no change gives 1.03", "least_change_taken_as_resolved": "0.65 eV"}}, "failed": {"barrier for electrons": "an error in a change of 1.63 eV, against a bar of 0.50 and 1.60 for predicting no change"}}, "known_limit": "Against 12 measured cases on GaN and SiC, ten of this method's conduction edges were within about 0.8 eV, as often high as low. MgO's was about 3 eV too low, and that of an oxide of Al and Ti 1.5 eV too high. So a change in the barrier for electrons between insulators was no better than predicting none.", "caveats": ["By our own rule, a cell is partly crystallised if its cations' strongest Bragg peak is over half a perfect crystal's. Glassy ones have 0.15 to 0.4 of it, and some lie between.", "The hybrid's gaps of these glasses can miss those of real films by about 2 eV either way. Silica's is 9.9 eV against a measured 8.9 (Afanas'ev and Stesmans, 2000), and MgO's barriers on GaN are 2.3 eV for holes and 0.1 for electrons, against a measured 1.2 and 2.8 (Supardan and colleagues, 2019)."], "quench_ps": 13.8, "partly_crystallised": false, "density_g_cm3": 4.213, "optical_permittivity_zz": 2.783, "gap_ev": {"r2scan": 4.767, "hse06": 5.84, "dielectric_dependent_pbe0": 7.635, "dielectric_dependent_pbe0_with_vibrations": 7.33}, "cations": {"Hf": {"anions_around": 5.833, "median_bond_angstrom": 2.077}, "Si": {"anions_around": 4.0, "median_bond_angstrom": 1.634}}, "largest_force_left_ev_angstrom": 0.037, "structure_from_learned_potential": {"lattice_angstrom": [[11.798, 0.0, 0.0], [0.0, 11.798, 0.0], [0.0, 0.0, 11.798]], "sites_fractional": [["O", 0.8412, 0.8775, 0.7816], ["Si", 0.7897, 0.3741, 0.3165], ["O", 0.0984, 0.2789, 0.3105], ["Si", 0.7622, 0.1919, 0.8904], ["Hf", 0.2364, 0.1284, 0.9448], ["O", 0.3844, 0.6643, 0.3191], ["O", 0.5853, 0.6044, 0.534], ["Hf", 0.4985, 0.0479, 0.9176], ["Hf", 0.991, 0.9995, 0.8668], ["O", 0.4988, 0.9078, 0.0071], ["O", 0.1271, 0.9478, 0.1944], ["O", 0.3258, 0.6337, 0.6914], ["N", 0.0648, 0.4436, 0.4768], ["O", 0.5082, 0.3674, 0.0595], ["Si", 0.6687, 0.8069, 0.079], ["N", 0.1101, 0.5024, 0.2801], ["O", 0.6142, 0.5715, 0.2601], ["Si", 0.3617, 0.2633, 0.34], ["O", 0.8683, 0.1072, 0.8936], ["O", 0.3754, 0.1913, 0.6082], ["O", 0.2686, 0.32, 0.0115], ["Si", 0.5927, 0.3025, 0.4662], ["O", 0.4227, 0.8234, 0.7787], ["Si", 0.2926, 0.2784, 0.6725], ["O", 0.954, 0.3238, 0.1363], ["O", 0.538, 0.3812, 0.5631], ["Hf", 0.5442, 0.6747, 0.3786], ["Hf", 0.0735, 0.4199, 0.6575], ["O", 0.3433, 0.7211, 0.9775], ["Si", 0.3194, 0.8463, 0.508], ["O", 0.8523, 0.4994, 0.0429], ["Hf", 0.5052, 0.7211, 0.6809], ["Si", 0.1503, 0.3932, 0.3694], ["O", 0.0032, 0.877, 0.9892], ["N", 0.3232, 0.5005, 0.8831], ["Si", 0.801, 0.3853, 0.7296], ["O", 0.3667, 0.2838, 0.2047], ["O", 0.1549, 0.0435, 0.8166], ["O", 0.7438, 0.0163, 0.618], ["O", 0.2197, 0.7543, 0.5448], ["Si", 0.1973, 0.6896, 0.6649], ["O", 0.1673, 0.282, 0.6244], ["Si", 0.6599, 0.0557, 0.5146], ["O", 0.7203, 0.457, 0.6455], ["Si", 0.981, 0.2489, 0.2495], ["O", 0.2892, 0.2579, 0.8156], ["Si", 0.124, 0.5972, 0.1746], ["Si", 0.0062, 0.5343, 0.383], ["O", 0.4159, 0.1704, 0.0059], ["O", 0.4455, 0.0542, 0.7577], ["O", 0.1832, 0.5595, 0.0529], ["N", 0.2984, 0.8762, 0.3678], ["Si", 0.398, 0.2918, 0.0736], ["Si", 0.301, 0.7635, 0.2733], ["O", 0.9624, 0.6616, 0.3851], ["O", 0.5486, 0.7262, 0.0839], ["O", 0.9914, 0.6424, 0.1471], ["O", 0.12, 0.3956, 0.8321], ["O", 0.906, 0.8302, 0.2534], ["Si", 0.8581, 0.9463, 0.6573], ["O", 0.8224, 0.4651, 0.8369], ["O", 0.8839, 0.8637, 0.5509], ["O", 0.5282, 0.0294, 0.547], ["O", 0.3221, 0.9892, 0.9302], ["N", 0.3159, 0.959, 0.6013], ["O", 0.6634, 0.193, 0.507], ["O", 0.3107, 0.1384, 0.3628], ["O", 0.3981, 0.5556, 0.1005], ["O", 0.3642, 0.8407, 0.1658], ["Si", 0.3793, 0.5184, 0.7495], ["Si", 0.8358, 0.3684, 0.0816], ["Si", 0.6006, 0.9463, 0.2847], ["N", 0.5169, 0.5455, 0.7323], ["O", 0.671, 0.9128, 0.1681], ["O", 0.8183, 0.6758, 0.8839], ["O", 0.491, 0.2702, 0.3826], ["O", 0.1098, 0.5872, 0.6679], ["O", 0.6525, 0.5463, 0.9697], ["Hf", 0.0348, 0.8157, 0.1409], ["Si", 0.2415, 0.3797, 0.8861], ["Si", 0.7836, 0.5523, 0.9324], ["Si", 0.7512, 0.787, 0.8381], ["O", 0.237, 0.11, 0.1327], ["O", 0.6869, 0.3801, 0.4021], ["O", 0.7012, 0.8478, 0.9516], ["O", 0.6463, 0.1218, 0.9115], ["O", 0.7391, 0.724, 0.3737], ["N", 0.1788, 0.7243, 0.2098], ["O", 0.075, 0.0957, 0.006], ["O", 0.9654, 0.0169, 0.6966], ["O", 0.9991, 0.1191, 0.2124], ["O", 0.3344, 0.4103, 0.6759], ["O", 0.4971, 0.0316, 0.2543], ["Si", 0.417, 0.0587, 0.6212], ["Hf", 0.8391, 0.6523, 0.2514], ["Hf", 0.3308, 0.0102, 0.2603], ["Si", 0.5916, 0.4949, 0.6206], ["O", 0.8712, 0.2643, 0.3316], ["O", 0.7423, 0.3776, 0.1862], ["O", 0.9194, 0.3659, 0.6674], ["O", 0.5457, 0.8289, 0.3252], ["N", 0.6965, 0.9864, 0.3906], ["O", 0.7592, 0.7128, 0.1183], ["O", 0.7821, 0.2843, 0.9916], ["Hf", 0.5606, 0.5241, 0.1067], ["Hf", 0.2818, 0.9167, 0.7717], ["O", 0.873, 0.4868, 0.3258], ["O", 0.7488, 0.2654, 0.7737], ["Hf", 0.8229, 0.8635, 0.3982], ["Si", 0.1036, 0.07, 0.1391], ["Si", 0.4315, 0.7985, 0.0518], ["Si", 0.3097, 0.5867, 0.0021], ["O", 0.6573, 0.7628, 0.7425], ["O", 0.4429, 0.7772, 0.528], ["O", 0.2822, 0.3631, 0.3938], ["O", 0.1757, 0.7883, 0.7587]]}, "structure_after_r2scan": {"lattice_angstrom": [[11.594, 0.052, -0.011], [0.052, 11.999, 0.03], [-0.011, 0.03, 11.697]], "sites_fractional": [["O", 0.8439, 0.8779, 0.7765], ["Si", 0.7842, 0.379, 0.3033], ["O", 0.0925, 0.2783, 0.3133], ["Si", 0.761, 0.191, 0.8858], ["Hf", 0.2355, 0.1287, 0.9469], ["O", 0.3918, 0.6686, 0.3164], ["O", 0.5894, 0.6065, 0.5305], ["Hf", 0.4988, 0.045, 0.9224], ["Hf", 0.9913, 0.9981, 0.8661], ["O", 0.5018, 0.9014, 0.0023], ["O", 0.1217, 0.9427, 0.1908], ["O", 0.3281, 0.6322, 0.6991], ["N", 0.0619, 0.4402, 0.4829], ["O", 0.5158, 0.3604, 0.0752], ["Si", 0.6766, 0.8098, 0.0809], ["N", 0.1091, 0.4996, 0.2856], ["O", 0.6422, 0.5876, 0.2669], ["Si", 0.3532, 0.2495, 0.3448], ["O", 0.866, 0.1042, 0.8897], ["O", 0.3723, 0.1911, 0.6138], ["O", 0.2719, 0.3203, 0.0187], ["Si", 0.5863, 0.301, 0.4586], ["O", 0.424, 0.8188, 0.7782], ["Si", 0.2895, 0.2789, 0.6776], ["O", 0.9605, 0.3225, 0.1281], ["O", 0.5226, 0.39, 0.5411], ["Hf", 0.549, 0.6918, 0.3819], ["Hf", 0.0756, 0.425, 0.6649], ["O", 0.3523, 0.7133, 0.9821], ["Si", 0.3189, 0.8471, 0.5097], ["O", 0.8758, 0.4887, 0.0041], ["Hf", 0.5064, 0.7155, 0.6815], ["Si", 0.1466, 0.3889, 0.3742], ["O", 0.0004, 0.8758, 0.9879], ["N", 0.3316, 0.4965, 0.889], ["Si", 0.7882, 0.3817, 0.7204], ["O", 0.3615, 0.2748, 0.2099], ["O", 0.1577, 0.0452, 0.8167], ["O", 0.7475, 0.0178, 0.6106], ["O", 0.223, 0.7541, 0.5507], ["Si", 0.1981, 0.6912, 0.6719], ["O", 0.1613, 0.2822, 0.6319], ["Si", 0.6601, 0.0663, 0.5113], ["O", 0.716, 0.4334, 0.6137], ["Si", 0.9786, 0.2481, 0.2441], ["O", 0.2912, 0.2592, 0.8215], ["Si", 0.1228, 0.5946, 0.1796], ["Si", 0.0028, 0.5306, 0.3886], ["O", 0.4174, 0.1689, 0.0096], ["O", 0.4416, 0.0499, 0.7613], ["O", 0.1905, 0.5564, 0.0606], ["N", 0.2948, 0.8729, 0.3685], ["Si", 0.402, 0.2869, 0.0806], ["Si", 0.2999, 0.7634, 0.273], ["O", 0.9568, 0.6552, 0.3944], ["O", 0.5574, 0.7304, 0.0953], ["O", 0.9872, 0.6385, 0.1538], ["O", 0.1219, 0.3988, 0.8406], ["O", 0.9107, 0.8341, 0.2642], ["Si", 0.8633, 0.949, 0.6538], ["O", 0.7651, 0.4731, 0.8159], ["O", 0.8958, 0.8688, 0.5482], ["O", 0.5283, 0.038, 0.5472], ["O", 0.3218, 0.9897, 0.9365], ["N", 0.316, 0.9586, 0.6021], ["O", 0.6666, 0.2023, 0.5115], ["O", 0.2989, 0.1277, 0.3653], ["O", 0.412, 0.5507, 0.1072], ["O", 0.3615, 0.8404, 0.1639], ["Si", 0.3821, 0.5146, 0.7516], ["Si", 0.8467, 0.3714, 0.0641], ["Si", 0.5991, 0.9568, 0.2786], ["N", 0.5213, 0.5379, 0.7259], ["O", 0.675, 0.9193, 0.1649], ["O", 0.8246, 0.6735, 0.8754], ["O", 0.4845, 0.2453, 0.3882], ["O", 0.1097, 0.5905, 0.6736], ["O", 0.6612, 0.5566, 0.9885], ["Hf", 0.0276, 0.8089, 0.1407], ["Si", 0.2457, 0.3802, 0.8936], ["Si", 0.7826, 0.5533, 0.9211], ["Si", 0.7565, 0.7859, 0.8342], ["O", 0.2309, 0.1069, 0.1337], ["O", 0.6669, 0.3728, 0.3718], ["O", 0.7071, 0.8443, 0.9494], ["O", 0.6441, 0.1235, 0.9109], ["O", 0.7358, 0.7448, 0.3874], ["N", 0.1766, 0.721, 0.212], ["O", 0.0694, 0.0935, 0.0043], ["O", 0.9691, 0.0205, 0.695], ["O", 0.9943, 0.1183, 0.2131], ["O", 0.3283, 0.4106, 0.6791], ["O", 0.4904, 0.0356, 0.2418], ["Si", 0.4146, 0.0598, 0.6228], ["Hf", 0.826, 0.656, 0.2693], ["Hf", 0.3232, 0.0055, 0.2585], ["Si", 0.5885, 0.4913, 0.6066], ["O", 0.8605, 0.2664, 0.3168], ["O", 0.7499, 0.401, 0.1672], ["O", 0.9205, 0.3769, 0.6863], ["O", 0.5439, 0.8429, 0.3245], ["N", 0.6943, 0.0025, 0.3837], ["O", 0.777, 0.7256, 0.1228], ["O", 0.7844, 0.2833, 0.9851], ["Hf", 0.5755, 0.5142, 0.1217], ["Hf", 0.2843, 0.9167, 0.7756], ["O", 0.8671, 0.4857, 0.3316], ["O", 0.7462, 0.2607, 0.7664], ["Hf", 0.8245, 0.8809, 0.3992], ["Si", 0.0967, 0.064, 0.1378], ["Si", 0.4372, 0.7952, 0.055], ["Si", 0.3193, 0.5817, 0.0095], ["O", 0.6603, 0.7601, 0.7393], ["O", 0.4475, 0.7788, 0.5276], ["O", 0.2791, 0.3518, 0.4008], ["O", 0.1767, 0.7904, 0.7641]]}, "run_times": ["r²SCAN and HSE06 on the channel's crystal in our DFT code (4 atoms): 11 s on 16 vCPUs (Intel Xeon).", "melt, quench and vibrations of the glass with PET-MAD, 6 runs (116 atoms): 943 to 2,788 s each on 4 vCPUs (AMD EPYC, Intel Xeon).", "r²SCAN relaxation of the glass in our DFT code, 6 runs (116 atoms): 164 to 532 s each on 16 vCPUs (AMD EPYC, Intel Xeon).", "levels of the glass in our DFT code, once with HSE06 and twice with dielectric-dependent PBE0, 6 runs (116 atoms): 365 to 622 s each on 16 vCPUs (AMD EPYC, Intel Xeon).", "melt and quench of the insulator on the channel with PET-MAD, 10 runs (293 atoms): 816 to 1,824 s each on 16 vCPUs (AMD EPYC, Intel Xeon).", "r²SCAN relaxation of the stack in our DFT code, 10 runs (383 atoms): 462 to 1,471 s each on 16 vCPUs (Intel Xeon)."]}